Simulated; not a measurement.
{"material": "amorphous Ge₀.₉Al₀.₁O₁.₉₅ on InAs", "family": "amorphous insulators on silicon, germanium and other cubic channels", "design": {"channel": "InAs", "host": "Ge", "guest": "Al", "share": 0.1, "nitrogen": 0}, "what": "band alignment of amorphous Ge₀.₉Al₀.₁O₁.₉₅ and InAs(001), as the mean of 10 stacks", "method": "A stack is periodic, with two abrupt interfaces on InAs(001), and has no native oxide, interlayer, hydrogen or fixed charge. Both of the channel's faces end in In. The insulator has just enough extra anions to take the electrons of the faces' cut bonds. The insulator was melted and quenched between the faces by the learned potential PET-MAD, with every mass set to 25 u, under restraints that keep the channel whole, its back bonds free of anions, the anions apart and the film unpolarised. Then r²SCAN relaxed it for up to about eight steps at one k-point, with the channel's inner planes held, and lined up the two sides by the potentials at their atoms. The insulator's edges are medians over 6 cells of the glass alone, which PET-MAD quenched and r²SCAN relaxed. They are from PBE0 with 1/ε∞ of exact exchange, in one snapshot of PET-MAD's zero-point and 300 K vibrations. The channel's edges are HSE06's at r²SCAN's lattice, with the valence edge raised as spin–orbit coupling raises r²SCAN's. The code is our DFT code, but for the channel's lattice and spin–orbit shift and the glass's ε∞, which are VASP's. The optical permittivity is from r²SCAN in VASP.", "check_against_measurements": {"summary": "This method failed its check, against internal photoemission from one group on 12 channels and photoemission from seven groups on silicon. Between channels, a change in the insulator's conduction edge over the channel's valence edge was 0.68 eV off (root mean square), where 0.5 was allowed and predicting no change gives 0.70. A change of insulator was 0.69 eV off for electrons, against 0.64, and 0.87 for holes, against 0.92. Without silica, both were about twice as far off as predicting no change. Against internal photoemission, the conduction edges of insulators other than silica lay 0.5 eV too low on silicon, on average, and 0.5 eV too high on germanium. Barriers for holes were 0.7 eV too high on average, and Al₂O₃'s and HfO₂'s on silicon 0.9 to 2.3 eV too high. Nine of the alloy channels weren't compared, SiGe among them. The channel's gap, which the barrier for electrons subtracts, is unchecked, as are the density, the permittivity and the bonds.", "properties": {}}, "caveats": ["The potential feels no long-range field, and it sets where the ions near the interface end up, and so the interface's dipole. Melting eight pairs again in r²SCAN moved their mean barriers by up to 0.7 eV, and the standard errors leave that out.", "A stack has a gap if r²SCAN gives it over 0.3 eV at its one k-point. The others are averaged in, and the mean is unsound if they are the majority.", "By our own rule, a cell is partly crystallised if its cations' strongest Bragg peak is over half a perfect crystal's. Glassy ones have 0.15 to 0.4 of it, and some lie between.", "The hybrid's gaps of these glasses can miss those of real films by about 2 eV either way. Silica's is 9.9 eV against a measured 8.9 (Afanas'ev and Stesmans, 2000)."], "percent_of_stacks_with_a_gap": 80.0, "channel_gap_ev": 0.236, "values": {"electron_barrier_ev": 2.31, "hole_barrier_ev": 4.208, "insulator_gap_ev": 6.755, "density_g_cm3": 3.483, "optical_permittivity": 2.551}, "standard_errors_of_sampling": {"electron_barrier_ev": 0.163, "hole_barrier_ev": 0.175, "insulator_gap_ev": 0.115, "density_g_cm3": 0.045, "optical_permittivity": 0.024}, "standard_deviation_between_stacks_ev": 0.494, "with_the_glass_edges_from": {"r2scan": {"electron_barrier_ev": 1.212, "hole_barrier_ev": 2.097}, "hse06": {"electron_barrier_ev": 1.571, "hole_barrier_ev": 2.937}, "dielectric_dependent_pbe0_at_rest": {"electron_barrier_ev": 2.455, "hole_barrier_ev": 4.29}}, "partly_crystallised_but_counted_with_the_rest": {"stacks": "0 of 10", "cells_of_the_glass": "0 of 6"}, "definitions": "The barrier for holes is the channel's valence edge less the insulator's, and that for electrons is the insulator's conduction edge less the channel's. By our own rule, the glass's valence edge passes over one filled level for every 20 anions, which in oxides usually puts it 0.2 to 0.7 eV under the highest, and with nitrogen can put it further. Its conduction edge passes over up to as many empty levels that are spread over fewer than ten atoms.", "run_times": ["r²SCAN and HSE06 on the channel's crystal in our DFT code (8 atoms): 52 s on 16 vCPUs (AMD EPYC).", "melt, quench and vibrations of the glass with PET-MAD, 6 runs (115 atoms): 907 to 3,920 s each on 4 vCPUs (AMD EPYC, Intel Xeon).", "r²SCAN relaxation of the glass in our DFT code, 6 runs (115 atoms): 128 to 476 s each on 16 vCPUs (AMD EPYC, Intel Xeon).", "levels of the glass in our DFT code, once with HSE06 and twice with dielectric-dependent PBE0, 6 runs (115 atoms): 392 to 1,211 s each on 16 vCPUs (AMD EPYC).", "melt and quench of the insulator on the channel with PET-MAD, 10 runs (271 atoms): 634 to 6,049 s each on 16 vCPUs (AMD EPYC, Intel Xeon).", "r²SCAN relaxation of the stack in our DFT code, 10 runs (271 atoms): 343 to 614 s each on 16 vCPUs (AMD EPYC, Intel Xeon)."]}